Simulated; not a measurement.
{"formula": "K2Te4O9", "space_group": "P2_1/c", "property": "electric field gradients and quadrupole couplings", "method": {"name": "r²SCAN", "program": "dft", "known_error": "In our tests on 74 crystals, 83 quadrupole couplings of various elements lay typically 10% from the measured ones, and within 25% four times in five, though small ones can be far off."}, "notes": ["The gradients are for atoms at rest. Vzz is the tensor's principal value of largest size. A coupling is the size of eQVzz/h, for the isotope's tabulated quadrupole moment Q (Stone, IAEA, INDC(NDS)-0833, 2021). A site's number counts its element's sites in the structure's order.", "Spin–orbit coupling is left out, which can move the gradients at and beside Te. In our tests it moved some heavy elements' by next to nothing, and Bi's in Bi₂Se₃ by over half.", "The remaining notes are on the crystal's structure and ground state.", "The gap in r²SCAN is typically 20 to 30% too narrow, by our tests."], "caution": "Some of these results are doubtful; see the notes after them.", "structure": {"cell": {"a": 7.574, "b": 17.93, "c": 8.018, "beta": 106.95}, "sites": [["K", "4e", 0.1267, 0.0885, 0.1378], ["K", "4e", 0.1574, 0.7454, 0.1272], ["Te", "4e", 0.1754, 0.0913, 0.6768], ["Te", "4e", 0.3593, 0.5787, 0.3499], ["Te", "4e", 0.38, 0.2404, 0.9596], ["Te", "4e", 0.3942, 0.5834, 0.9104], ["O", "4e", 0.1299, 0.1589, 0.8363], ["O", "4e", 0.1635, 0.006, 0.8292], ["O", "4e", 0.2022, 0.2034, 0.5204], ["O", "4e", 0.2088, 0.6448, 0.4156], ["O", "4e", 0.2601, 0.5913, 0.1014], ["O", "4e", 0.3899, 0.0576, 0.4206], ["O", "4e", 0.4075, 0.6915, 0.9177], ["O", "4e", 0.4376, 0.089, 0.7633], ["O", "4e", 0.4476, 0.1744, 0.1517]], "relaxed_in": "r²SCAN", "starting_structure": "a calculated one from the Materials Project"}, "values": {"sites": {"K1": {"Vzz_1e21_V_per_m2": 3.22, "asymmetry": 0.54, "Vzz_axis": "at 90° to its shortest bond (to O)", "isotope": "39K", "quadrupole_coupling_size_MHz": 4.7, "highest_NQR_line_MHz": 2.46}, "K2": {"Vzz_1e21_V_per_m2": 1.39, "asymmetry": 0.2, "Vzz_axis": "at 76° to its shortest bond (to O)", "isotope": "39K", "quadrupole_coupling_size_MHz": 2.02, "highest_NQR_line_MHz": 1.02}, "Te1": {"Vzz_1e21_V_per_m2": -49.6, "asymmetry": 0.35}, "Te2": {"Vzz_1e21_V_per_m2": -56.9, "asymmetry": 0.44}, "Te3": {"Vzz_1e21_V_per_m2": -50.1, "asymmetry": 0.66}, "Te4": {"Vzz_1e21_V_per_m2": -60.1, "asymmetry": 0.28}, "O1": {"Vzz_1e21_V_per_m2": 11.1, "asymmetry": 0.63, "isotope": "17O", "quadrupole_coupling_size_MHz": 6.9, "highest_NQR_line_MHz": 1.94}, "O2": {"Vzz_1e21_V_per_m2": 9.34, "asymmetry": 0.88, "isotope": "17O", "quadrupole_coupling_size_MHz": 5.78, "highest_NQR_line_MHz": 1.56}, "O3": {"Vzz_1e21_V_per_m2": 12.7, "asymmetry": 0.08, "isotope": "17O", "quadrupole_coupling_size_MHz": 7.83, "highest_NQR_line_MHz": 2.35}, "O4": {"Vzz_1e21_V_per_m2": 12.3, "asymmetry": 0.21, "isotope": "17O", "quadrupole_coupling_size_MHz": 7.62, "highest_NQR_line_MHz": 2.27}, "O5": {"Vzz_1e21_V_per_m2": 11.8, "asymmetry": 0.51, "isotope": "17O", "quadrupole_coupling_size_MHz": 7.29, "highest_NQR_line_MHz": 2.09}, "O6": {"Vzz_1e21_V_per_m2": 12.5, "asymmetry": 0.19, "isotope": "17O", "quadrupole_coupling_size_MHz": 7.76, "highest_NQR_line_MHz": 2.31}, "O7": {"Vzz_1e21_V_per_m2": 11.5, "asymmetry": 0.69, "isotope": "17O", "quadrupole_coupling_size_MHz": 7.13, "highest_NQR_line_MHz": 1.99}, "O8": {"Vzz_1e21_V_per_m2": 11.3, "asymmetry": 0.55, "isotope": "17O", "quadrupole_coupling_size_MHz": 7.02, "highest_NQR_line_MHz": 2.0}, "O9": {"Vzz_1e21_V_per_m2": 10.8, "asymmetry": 0.56, "isotope": "17O", "quadrupole_coupling_size_MHz": 6.71, "highest_NQR_line_MHz": 1.91}}}, "ground_state": {"method": "r²SCAN", "program": "dft", "energy_above_hull_meV_per_atom": 0, "magnetic_order": "none"}, "notes_on_the_results": {"notes": ["Where the asymmetry is near 1, Vzz's sign and axis say little."]}, "run_times": {"this_property": ["r²SCAN single point with electric field gradients (60 atoms, 48 k-points): 55 s on 16 vCPUs (Intel Xeon)."]}}